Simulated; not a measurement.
{"material": "amorphous Ta₂O₅ on Ge₇Sn", "family": "amorphous insulators on silicon, germanium and other cubic channels", "design": {"channel": "Ge7Sn", "host": "Ta", "guest": null, "share": 0.5, "nitrogen": 0}, "what": "one periodic stack of amorphous Ta₂O₅ and Ge₇Sn(001), with two interfaces", "formula": "Sn12Ta36Ge76O106", "method": "A stack is periodic, with two abrupt interfaces on Ge₇Sn(001), and has no native oxide, interlayer, hydrogen or fixed charge. The insulator has just enough extra anions to take the electrons of the faces' cut bonds. The channel is an unstrained, ordered cell of eight atoms, and not a random alloy. The insulator was melted and quenched between the faces by the learned potential PET-MAD, with every mass set to 25 u, under restraints that keep the channel whole, its back bonds free of anions, the anions apart and the film unpolarised. Then r²SCAN relaxed it for up to about eight steps at one k-point, with the channel's inner planes held, and lined up the two sides by the potentials at their atoms. The insulator's edges are medians over 6 cells of the glass alone, which PET-MAD quenched and r²SCAN relaxed. They are from PBE0 with 1/ε∞ of exact exchange, in one snapshot of PET-MAD's zero-point and 300 K vibrations. The channel's edges are HSE06's at r²SCAN's lattice, with the valence edge raised as spin–orbit coupling raises r²SCAN's. The code is our DFT code, but for the channel's lattice and spin–orbit shift and the glass's ε∞, which are VASP's.", "check_against_measurements": {"summary": "This method failed its check, against internal photoemission from one group on 12 channels and photoemission from seven groups on silicon. Between channels, a change in the insulator's conduction edge over the channel's valence edge was 0.68 eV off (root mean square), where 0.5 was allowed and predicting no change gives 0.70. A change of insulator was 0.69 eV off for electrons, against 0.64, and 0.87 for holes, against 0.92. Without silica, both were about twice as far off as predicting no change. Against internal photoemission, the conduction edges of insulators other than silica lay 0.5 eV too low on silicon, on average, and 0.5 eV too high on germanium. Barriers for holes were 0.7 eV too high on average, and Al₂O₃'s and HfO₂'s on silicon 0.9 to 2.3 eV too high. Nine of the alloy channels weren't compared, SiGe among them. The channel's gap, which the barrier for electrons subtracts, is unchecked, as are the density, the permittivity and the bonds.", "properties": {}}, "caveats": ["The potential feels no long-range field, and it sets where the ions near the interface end up, and so the interface's dipole. Melting eight pairs again in r²SCAN moved their mean barriers by up to 0.7 eV, and the standard errors leave that out.", "A stack has a gap if r²SCAN gives it over 0.3 eV at its one k-point. The others are averaged in, and the mean is unsound if they are the majority.", "By our own rule, a cell is partly crystallised if its cations' strongest Bragg peak is over half a perfect crystal's. Glassy ones have 0.15 to 0.4 of it, and some lie between.", "The hybrid's gaps of these glasses can miss those of real films by about 2 eV either way. Silica's is 9.9 eV against a measured 8.9 (Afanas'ev and Stesmans, 2000)."], "caution": "Some of these results are doubtful; see the notes after them.", "this_stack": {"electron_barrier_ev": 2.081, "hole_barrier_ev": 3.579, "r2scan_gap_at_one_k_point_ev": 0.756}, "mean_of_all_stacks": {"electron_barrier_ev": 1.907, "hole_barrier_ev": 3.753, "percent_with_a_gap": 80.0}, "partly_crystallised": false, "strongest_bragg_peak_of_the_cations": 0.218, "mean_atom_of_the_channel_faces": {"bonds_to_insulator_anions": 2.125, "bonds_to_insulator_cations": 0.062, "bonds_along_the_face": 0.0, "share_with_under_four_bonds": 0.0}, "largest_force_left_ev_angstrom": 0.378, "quench_ps": 13.8, "structure_from_learned_potential": {"lattice_angstrom": [[11.592, 0.0, 0.0], [0.0, 11.592, 0.0], [0.0, 0.0, 33.581]], "sites_fractional": [["Ge", 0.0131, 0.0084, 0.4407], ["Ge", 0.201, 0.2304, 0.4333], ["Ge", 0.9639, 0.4642, 0.4359], ["Ge", 0.2636, 0.7685, 0.4354], ["Ge", 0.4666, 0.9713, 0.4297], ["Ge", 0.7485, 0.2683, 0.4317], ["Ge", 0.5145, 0.5031, 0.4291], ["Ge", 0.7306, 0.7895, 0.435], ["Ge", 0.1026, 0.3674, 0.389], ["Sn", 0.366, 0.1363, 0.3912], ["Ge", 0.1181, 0.8754, 0.3938], ["Sn", 0.3641, 0.6205, 0.3888], ["Ge", 0.6311, 0.3814, 0.3852], ["Sn", 0.8631, 0.1064, 0.3945], ["Ge", 0.6022, 0.8717, 0.3851], ["Sn", 0.8615, 0.6334, 0.3967], ["Ge", 0.9876, 0.2413, 0.3458], ["Ge", 0.2438, 0.9959, 0.3473], ["Ge", 0.9997, 0.7509, 0.349], ["Ge", 0.2355, 0.4869, 0.3464], ["Ge", 0.5037, 0.2549, 0.3457], ["Ge", 0.7376, 0.9901, 0.3454], ["Ge", 0.4933, 0.744, 0.343], ["Ge", 0.7532, 0.5042, 0.3447], ["Ge", 0.125, 0.125, 0.3035], ["Ge", 0.375, 0.375, 0.3035], ["Ge", 0.125, 0.625, 0.3035], ["Ge", 0.375, 0.875, 0.3035], ["Ge", 0.625, 0.125, 0.3035], ["Ge", 0.875, 0.375, 0.3035], ["Ge", 0.625, 0.625, 0.3035], ["Ge", 0.875, 0.875, 0.3035], ["Ge", 0.0041, 0.9959, 0.2618], ["Ge", 0.2459, 0.2541, 0.2618], ["Ge", 0.0041, 0.4959, 0.2618], ["Ge", 0.2459, 0.7541, 0.2618], ["Ge", 0.5041, 0.9959, 0.2618], ["Ge", 0.7459, 0.2541, 0.2618], ["Ge", 0.5041, 0.4959, 0.2618], ["Ge", 0.7459, 0.7541, 0.2618], ["Ge", 0.125, 0.375, 0.2172], ["Sn", 0.375, 0.125, 0.2172], ["Ge", 0.125, 0.875, 0.2172], ["Sn", 0.375, 0.625, 0.2172], ["Ge", 0.625, 0.375, 0.2172], ["Sn", 0.875, 0.125, 0.2172], ["Ge", 0.625, 0.875, 0.2172], ["Sn", 0.875, 0.625, 0.2172], ["Ge", 0.0041, 0.2541, 0.1726], ["Ge", 0.2459, 0.9959, 0.1726], ["Ge", 0.0041, 0.7541, 0.1726], ["Ge", 0.2459, 0.4959, 0.1726], ["Ge", 0.5041, 0.2541, 0.1726], ["Ge", 0.7459, 0.9959, 0.1726], ["Ge", 0.5041, 0.7541, 0.1726], ["Ge", 0.7459, 0.4959, 0.1726], ["Ge", 0.125, 0.125, 0.1309], ["Ge", 0.375, 0.375, 0.1309], ["Ge", 0.125, 0.625, 0.1309], ["Ge", 0.375, 0.875, 0.1309], ["Ge", 0.625, 0.125, 0.1309], ["Ge", 0.875, 0.375, 0.1309], ["Ge", 0.625, 0.625, 0.1309], ["Ge", 0.875, 0.875, 0.1309], ["Ge", 0.9983, 0.0049, 0.087], ["Ge", 0.2426, 0.2556, 0.0876], ["Ge", 0.9945, 0.5085, 0.0899], ["Ge", 0.2485, 0.7557, 0.0875], ["Ge", 0.5032, 0.9977, 0.091], ["Ge", 0.7468, 0.2508, 0.0847], ["Ge", 0.5092, 0.497, 0.0899], ["Ge", 0.739, 0.7577, 0.086], ["Ge", 0.1146, 0.388, 0.0479], ["Sn", 0.3784, 0.1192, 0.0444], ["Ge", 0.1352, 0.8952, 0.0451], ["Sn", 0.3793, 0.6185, 0.0436], ["Ge", 0.6324, 0.3916, 0.0428], ["Sn", 0.8616, 0.1104, 0.0351], ["Ge", 0.6026, 0.8752, 0.0432], ["Sn", 0.8753, 0.6374, 0.0395], ["Ge", 0.0019, 0.2601, 0.9989], ["Ge", 0.2734, 0.9833, 0.9903], ["Ge", 0.0325, 0.7664, 0.9992], ["Ge", 0.2261, 0.5167, 0.9954], ["Ge", 0.4943, 0.2755, 0.0039], ["Ge", 0.7308, 0.9568, 0.9902], ["Ge", 0.4655, 0.773, 0.9927], ["Ge", 0.7734, 0.4886, 0.9919], ["O", 0.0164, 0.2484, 0.9433], ["O", 0.0623, 0.7717, 0.8608], ["O", 0.3858, 0.0247, 0.7813], ["O", 0.168, 0.414, 0.96], ["Ta", 0.8809, 0.7639, 0.6069], ["O", 0.5412, 0.0181, 0.4724], ["O", 0.4732, 0.2924, 0.8003], ["Ta", 0.5916, 0.5478, 0.5296], ["O", 0.6271, 0.0249, 0.6314], ["O", 0.1955, 0.893, 0.7344], ["O", 0.8267, 0.886, 0.6417], ["O", 0.9335, 0.2415, 0.8624], ["Ta", 0.6638, 0.8693, 0.6429], ["O", 0.6241, 0.4568, 0.8442], ["O", 0.8259, 0.9098, 0.4409], ["Ta", 0.6843, 0.5701, 0.6377], ["Ta", 0.3309, 0.2327, 0.782], ["O", 0.0035, 0.5063, 0.486], ["O", 0.6808, 0.0868, 0.8709], ["O", 0.4688, 0.1664, 0.9012], ["O", 0.1853, 0.6344, 0.571], ["Ta", 0.607, 0.3917, 0.7916], ["Ta", 0.0493, 0.9294, 0.8604], ["O", 0.4307, 0.3844, 0.4492], ["O", 0.6573, 0.0295, 0.9503], ["O", 0.2825, 0.7969, 0.6288], ["Ta", 0.2949, 0.6677, 0.8355], ["O", 0.5673, 0.5743, 0.4715], ["Ta", 0.5727, 0.6085, 0.8335], ["Ta", 0.3964, 0.702, 0.6611], ["O", 0.9113, 0.4179, 0.6948], ["Ta", 0.2989, 0.652, 0.5319], ["O", 0.1384, 0.6492, 0.9932], ["O", 0.0388, 0.7763, 0.6157], ["O", 0.8705, 0.844, 0.823], ["O", 0.8614, 0.2421, 0.7487], ["O", 0.6264, 0.9426, 0.8083], ["O", 0.2784, 0.7405, 0.8865], ["O", 0.1543, 0.5545, 0.8403], ["O", 0.4905, 0.8269, 0.6286], ["O", 0.8642, 0.386, 0.9686], ["Ta", 0.1634, 0.7295, 0.7399], ["O", 0.0036, 0.3628, 0.7992], ["O", 0.7555, 0.5546, 0.5124], ["Ta", 0.6349, 0.905, 0.7498], ["O", 0.103, 0.6948, 0.687], ["Ta", 0.8997, 0.3194, 0.91], ["O", 0.2367, 0.2417, 0.8995], ["O", 0.5953, 0.322, 0.7338], ["O", 0.536, 0.533, 0.7811], ["O", 0.2874, 0.0773, 0.9473], ["Ta", 0.7029, 0.7269, 0.9261], ["O", 0.7442, 0.4413, 0.7597], ["Ta", 0.55, 0.1917, 0.7035], ["Ta", 0.3767, 0.3476, 0.4995], ["O", 0.7263, 0.2809, 0.8147], ["Ta", 0.2106, 0.7115, 0.9367], ["O", 0.4887, 0.2021, 0.6499], ["O", 0.8439, 0.6322, 0.6494], ["O", 0.3307, 0.8408, 0.9708], ["O", 0.4599, 0.7451, 0.8301], ["O", 0.1239, 0.1109, 0.4506], ["O", 0.0989, 0.6142, 0.9151], ["O", 0.6496, 0.5253, 0.585], ["O", 0.294, 0.1543, 0.8326], ["Ta", 0.7723, 0.3426, 0.7162], ["O", 0.0537, 0.536, 0.6404], ["O", 0.7808, 0.8401, 0.7522], ["O", 0.7186, 0.5831, 0.9554], ["O", 0.201, 0.1366, 0.7597], ["O", 0.544, 0.6227, 0.6603], ["O", 0.3977, 0.5538, 0.8443], ["Ta", 0.9061, 0.6037, 0.5173], ["O", 0.5898, 0.1874, 0.5647], ["Ta", 0.1498, 0.6543, 0.6281], ["O", 0.5567, 0.7666, 0.9516], ["O", 0.7453, 0.2707, 0.9102], ["O", 0.3099, 0.5935, 0.9546], ["Ta", 0.9656, 0.5665, 0.6956], ["O", 0.5943, 0.2476, 0.9666], ["Ta", 0.219, 0.9868, 0.7785], ["O", 0.6315, 0.8352, 0.6939], ["O", 0.0791, 0.9841, 0.8088], ["O", 0.6968, 0.7387, 0.6091], ["Ta", 0.2262, 0.263, 0.9547], ["Ta", 0.5969, 0.125, 0.5095], ["Ta", 0.8715, 0.2308, 0.8069], ["O", 0.6154, 0.6519, 0.8854], ["O", 0.3509, 0.049, 0.607], ["O", 0.7831, 0.8327, 0.9652], ["O", 0.3713, 0.8681, 0.4503], ["O", 0.7069, 0.8564, 0.886], ["O", 0.9331, 0.463, 0.888], ["Ta", 0.1128, 0.4723, 0.792], ["Ta", 0.4527, 0.9052, 0.8152], ["O", 0.4387, 0.1995, 0.5089], ["O", 0.5084, 0.969, 0.5658], ["O", 0.0884, 0.8239, 0.9526], ["O", 0.7019, 0.7982, 0.4874], ["O", 0.7066, 0.2166, 0.6851], ["O", 0.4651, 0.646, 0.5428], ["Ta", 0.319, 0.0991, 0.8856], ["O", 0.6675, 0.232, 0.4761], ["O", 0.3695, 0.3135, 0.9742], ["O", 0.3098, 0.4881, 0.5212], ["O", 0.9432, 0.6037, 0.8173], ["O", 0.3167, 0.8193, 0.5471], ["O", 0.9126, 0.9877, 0.8821], ["O", 0.8545, 0.8517, 0.5594], ["O", 0.2391, 0.6942, 0.4818], ["O", 0.2325, 0.2978, 0.4794], ["O", 0.0805, 0.5374, 0.7396], ["O", 0.9687, 0.9801, 0.4904], ["Ta", 0.5127, 0.1075, 0.6044], ["O", 0.9166, 0.6255, 0.5714], ["O", 0.3316, 0.7225, 0.7089], ["O", 0.594, 0.0489, 0.7259], ["O", 0.3018, 0.5841, 0.642], ["O", 0.8699, 0.6373, 0.7315], ["O", 0.1815, 0.9938, 0.8829], ["O", 0.5006, 0.8306, 0.7601], ["O", 0.8588, 0.6862, 0.8991], ["Ta", 0.9815, 0.6186, 0.8746], ["O", 0.8449, 0.0747, 0.81], ["Ta", 0.7694, 0.9633, 0.8514], ["O", 0.5255, 0.4075, 0.526], ["O", 0.24, 0.372, 0.7826], ["Ta", 0.8558, 0.7211, 0.7863], ["Ta", 0.8293, 0.9004, 0.5049], ["O", 0.9228, 0.7432, 0.4938], ["O", 0.0284, 0.759, 0.7656], ["O", 0.8591, 0.3596, 0.45], ["O", 0.4214, 0.9766, 0.8636], ["O", 0.7323, 0.0292, 0.5175], ["O", 0.7046, 0.4427, 0.6677], ["O", 0.2441, 0.6403, 0.7793], ["Ta", 0.3788, 0.8943, 0.5911], ["O", 0.2837, 0.8498, 0.8107], ["Ta", 0.6231, 0.159, 0.919], ["O", 0.4027, 0.2115, 0.7305], ["O", 0.7077, 0.6739, 0.8062], ["O", 0.1497, 0.1853, 0.9975]]}, "structure_after_r2scan": {"lattice_angstrom": [[11.592, 0.0, 0.0], [0.0, 11.592, 0.0], [0.0, 0.0, 33.581]], "sites_fractional": [["Ge", 0.0189, 0.0079, 0.4388], ["Ge", 0.2072, 0.2266, 0.434], ["Ge", 0.9747, 0.4623, 0.4362], ["Ge", 0.2761, 0.7706, 0.4356], ["Ge", 0.4754, 0.9713, 0.4292], ["Ge", 0.7618, 0.2716, 0.4302], ["Ge", 0.5214, 0.4988, 0.4289], ["Ge", 0.7379, 0.784, 0.4332], ["Ge", 0.1111, 0.3664, 0.3902], ["Sn", 0.3716, 0.1355, 0.392], ["Ge", 0.1255, 0.8739, 0.3947], ["Sn", 0.3713, 0.6189, 0.3897], ["Ge", 0.6384, 0.3811, 0.385], ["Sn", 0.8713, 0.1095, 0.393], ["Ge", 0.6085, 0.8706, 0.3851], ["Sn", 0.8699, 0.6298, 0.3971], ["Ge", 0.9931, 0.2458, 0.3453], ["Ge", 0.2464, 0.9964, 0.3472], ["Ge", 0.0043, 0.7526, 0.3486], ["Ge", 0.2387, 0.4886, 0.3463], ["Ge", 0.506, 0.2562, 0.3455], ["Ge", 0.7408, 0.9919, 0.345], ["Ge", 0.4961, 0.7456, 0.3427], ["Ge", 0.7562, 0.506, 0.3441], ["Ge", 0.125, 0.125, 0.3035], ["Ge", 0.375, 0.375, 0.3035], ["Ge", 0.125, 0.625, 0.3035], ["Ge", 0.375, 0.875, 0.3035], ["Ge", 0.625, 0.125, 0.3035], ["Ge", 0.875, 0.375, 0.3035], ["Ge", 0.625, 0.625, 0.3035], ["Ge", 0.875, 0.875, 0.3035], ["Ge", 0.0041, 0.9959, 0.2618], ["Ge", 0.2459, 0.2541, 0.2618], ["Ge", 0.0041, 0.4959, 0.2618], ["Ge", 0.2459, 0.7541, 0.2618], ["Ge", 0.5041, 0.9959, 0.2618], ["Ge", 0.7459, 0.2541, 0.2618], ["Ge", 0.5041, 0.4959, 0.2618], ["Ge", 0.7459, 0.7541, 0.2618], ["Ge", 0.125, 0.375, 0.2172], ["Sn", 0.375, 0.125, 0.2172], ["Ge", 0.125, 0.875, 0.2172], ["Sn", 0.375, 0.625, 0.2172], ["Ge", 0.625, 0.375, 0.2172], ["Sn", 0.875, 0.125, 0.2172], ["Ge", 0.625, 0.875, 0.2172], ["Sn", 0.875, 0.625, 0.2172], ["Ge", 0.0041, 0.2541, 0.1726], ["Ge", 0.2459, 0.9959, 0.1726], ["Ge", 0.0041, 0.7541, 0.1726], ["Ge", 0.2459, 0.4959, 0.1726], ["Ge", 0.5041, 0.2541, 0.1726], ["Ge", 0.7459, 0.9959, 0.1726], ["Ge", 0.5041, 0.7541, 0.1726], ["Ge", 0.7459, 0.4959, 0.1726], ["Ge", 0.125, 0.125, 0.1309], ["Ge", 0.375, 0.375, 0.1309], ["Ge", 0.125, 0.625, 0.1309], ["Ge", 0.375, 0.875, 0.1309], ["Ge", 0.625, 0.125, 0.1309], ["Ge", 0.875, 0.375, 0.1309], ["Ge", 0.625, 0.625, 0.1309], ["Ge", 0.875, 0.875, 0.1309], ["Ge", 0.0039, 0.9989, 0.086], ["Ge", 0.2395, 0.2572, 0.089], ["Ge", 0.9968, 0.506, 0.0899], ["Ge", 0.2531, 0.7516, 0.0877], ["Ge", 0.5059, 0.9951, 0.0917], ["Ge", 0.7497, 0.2459, 0.0849], ["Ge", 0.5105, 0.4959, 0.0893], ["Ge", 0.7441, 0.7521, 0.0877], ["Ge", 0.118, 0.3878, 0.0477], ["Sn", 0.3795, 0.125, 0.0489], ["Ge", 0.1463, 0.8906, 0.0442], ["Sn", 0.3815, 0.6161, 0.042], ["Ge", 0.637, 0.3872, 0.0434], ["Sn", 0.8705, 0.1096, 0.0335], ["Ge", 0.6156, 0.8728, 0.0466], ["Sn", 0.8814, 0.6386, 0.0395], ["Ge", 0.0103, 0.2608, 0.9995], ["Ge", 0.2922, 0.9875, 0.9956], ["Ge", 0.0499, 0.7511, 0.0015], ["Ge", 0.2265, 0.5128, 0.9971], ["Ge", 0.5046, 0.2615, 0.0067], ["Ge", 0.7435, 0.9436, 0.9932], ["Ge", 0.4846, 0.774, 0.999], ["Ge", 0.7841, 0.4804, 0.9953], ["O", 0.0237, 0.2454, 0.944], ["O", 0.0744, 0.7494, 0.8734], ["O", 0.403, 0.0078, 0.7822], ["O", 0.1918, 0.4024, 0.9613], ["Ta", 0.8853, 0.7613, 0.6047], ["O", 0.5553, 0.0151, 0.472], ["O", 0.5004, 0.273, 0.7958], ["Ta", 0.6056, 0.5347, 0.5294], ["O", 0.6066, 0.0296, 0.6533], ["O", 0.2135, 0.8628, 0.731], ["O", 0.8231, 0.8956, 0.6338], ["O", 0.9426, 0.2346, 0.8632], ["Ta", 0.6638, 0.8698, 0.6395], ["O", 0.6567, 0.4406, 0.8408], ["O", 0.8372, 0.901, 0.4404], ["Ta", 0.7021, 0.5548, 0.637], ["Ta", 0.3644, 0.197, 0.778], ["O", 0.0206, 0.5015, 0.4862], ["O", 0.6989, 0.0693, 0.8738], ["O", 0.4773, 0.1374, 0.9043], ["O", 0.1982, 0.6357, 0.5691], ["Ta", 0.6323, 0.3759, 0.7876], ["Ta", 0.0548, 0.9042, 0.8584], ["O", 0.4415, 0.3767, 0.4495], ["O", 0.6643, 0.0006, 0.9515], ["O", 0.2931, 0.7791, 0.6322], ["Ta", 0.3249, 0.6373, 0.8315], ["O", 0.5718, 0.5644, 0.4731], ["Ta", 0.6022, 0.5911, 0.8328], ["Ta", 0.4101, 0.6618, 0.6624], ["O", 0.9426, 0.4043, 0.695], ["Ta", 0.3185, 0.6434, 0.5316], ["O", 0.1048, 0.6088, 0.9916], ["O", 0.0425, 0.7697, 0.6181], ["O", 0.9063, 0.83, 0.8261], ["O", 0.8884, 0.2242, 0.7474], ["O", 0.648, 0.9224, 0.81], ["O", 0.2917, 0.706, 0.8817], ["O", 0.1871, 0.5228, 0.8345], ["O", 0.4984, 0.7911, 0.6383], ["O", 0.8747, 0.3756, 0.9723], ["Ta", 0.1855, 0.6969, 0.7395], ["O", 0.0341, 0.3409, 0.7979], ["O", 0.768, 0.545, 0.5113], ["Ta", 0.6612, 0.8922, 0.7481], ["O", 0.1165, 0.6763, 0.6864], ["Ta", 0.9008, 0.3043, 0.911], ["O", 0.2447, 0.2213, 0.8993], ["O", 0.6279, 0.2968, 0.7309], ["O", 0.5629, 0.5182, 0.779], ["O", 0.2894, 0.0659, 0.9492], ["Ta", 0.7083, 0.7141, 0.9296], ["O", 0.7696, 0.4251, 0.7565], ["Ta", 0.5853, 0.1688, 0.6985], ["Ta", 0.3882, 0.3391, 0.4991], ["O", 0.7498, 0.2642, 0.8119], ["Ta", 0.1933, 0.6822, 0.9262], ["O", 0.5083, 0.2166, 0.647], ["O", 0.8603, 0.6244, 0.6514], ["O", 0.3727, 0.8645, 0.9799], ["O", 0.4844, 0.7245, 0.828], ["O", 0.1293, 0.1085, 0.4518], ["O", 0.1009, 0.5605, 0.9111], ["O", 0.6702, 0.51, 0.5847], ["O", 0.3217, 0.1435, 0.8329], ["Ta", 0.8035, 0.3238, 0.7136], ["O", 0.0623, 0.5273, 0.6365], ["O", 0.8103, 0.8328, 0.7551], ["O", 0.7253, 0.57, 0.9579], ["O", 0.2251, 0.1092, 0.7577], ["O", 0.5568, 0.584, 0.6617], ["O", 0.4314, 0.5296, 0.8438], ["Ta", 0.9178, 0.5964, 0.5159], ["O", 0.6026, 0.154, 0.5655], ["Ta", 0.1571, 0.6468, 0.6253], ["O", 0.566, 0.7512, 0.9554], ["O", 0.7512, 0.2487, 0.9158], ["O", 0.3007, 0.606, 0.9568], ["Ta", 0.9801, 0.558, 0.692], ["O", 0.6062, 0.2086, 0.973], ["Ta", 0.2359, 0.9569, 0.7748], ["O", 0.6621, 0.8324, 0.6924], ["O", 0.1019, 0.9533, 0.8064], ["O", 0.7087, 0.7243, 0.6121], ["Ta", 0.239, 0.2486, 0.9547], ["Ta", 0.6136, 0.1243, 0.5068], ["Ta", 0.8956, 0.2148, 0.8058], ["O", 0.6338, 0.6374, 0.8855], ["O", 0.3699, 0.0335, 0.6042], ["O", 0.7916, 0.8146, 0.9703], ["O", 0.381, 0.8708, 0.4521], ["O", 0.7262, 0.8421, 0.888], ["O", 0.9064, 0.4526, 0.8899], ["Ta", 0.1513, 0.4411, 0.787], ["Ta", 0.4743, 0.886, 0.8147], ["O", 0.4533, 0.1928, 0.5093], ["O", 0.5597, 0.9297, 0.5907], ["O", 0.1054, 0.8004, 0.9534], ["O", 0.7085, 0.7944, 0.4859], ["O", 0.7416, 0.2014, 0.6807], ["O", 0.4824, 0.6318, 0.5462], ["Ta", 0.3247, 0.0806, 0.8844], ["O", 0.6828, 0.235, 0.4753], ["O", 0.3862, 0.291, 0.9735], ["O", 0.3243, 0.4819, 0.5218], ["O", 0.9501, 0.5917, 0.8213], ["O", 0.3526, 0.8093, 0.552], ["O", 0.9297, 0.9737, 0.8829], ["O", 0.8656, 0.8446, 0.5574], ["O", 0.2599, 0.6962, 0.4835], ["O", 0.2429, 0.2901, 0.4809], ["O", 0.1065, 0.5227, 0.7378], ["O", 0.9771, 0.9748, 0.4888], ["Ta", 0.5226, 0.1001, 0.6092], ["O", 0.9239, 0.6236, 0.5704], ["O", 0.3509, 0.688, 0.7104], ["O", 0.636, 0.0441, 0.7323], ["O", 0.3027, 0.5627, 0.6395], ["O", 0.896, 0.6259, 0.7328], ["O", 0.1895, 0.9759, 0.8801], ["O", 0.5233, 0.8235, 0.7582], ["O", 0.8677, 0.6777, 0.906], ["Ta", 0.9722, 0.5991, 0.8771], ["O", 0.868, 0.0599, 0.8118], ["Ta", 0.7826, 0.9484, 0.8521], ["O", 0.5378, 0.3949, 0.5277], ["O", 0.2728, 0.3382, 0.7762], ["Ta", 0.8833, 0.7099, 0.7856], ["Ta", 0.8388, 0.8945, 0.502], ["O", 0.9302, 0.7361, 0.4927], ["O", 0.0587, 0.7329, 0.7702], ["O", 0.871, 0.3583, 0.4515], ["O", 0.4303, 0.9544, 0.8623], ["O", 0.7442, 0.0248, 0.5163], ["O", 0.7372, 0.4288, 0.6661], ["O", 0.2768, 0.6062, 0.7757], ["Ta", 0.3963, 0.871, 0.5993], ["O", 0.3082, 0.8223, 0.8059], ["Ta", 0.6295, 0.1335, 0.9225], ["O", 0.438, 0.1762, 0.7268], ["O", 0.7335, 0.6645, 0.8064], ["O", 0.1538, 0.1833, 0.9982]]}, "definitions": "The barrier for holes is the channel's valence edge less the insulator's, and that for electrons is the insulator's conduction edge less the channel's. By our own rule, the glass's valence edge passes over one filled level for every 20 anions, which in oxides usually puts it 0.2 to 0.7 eV under the highest, and with nitrogen can put it further. Its conduction edge passes over up to as many empty levels that are spread over fewer than ten atoms.", "notes_on_the_results": {"caveats": ["The channel has next to no gap in this calculation, and any that the real one has would lower the barrier for electrons."]}, "run_times": ["r²SCAN and HSE06 on the channel's crystal in our DFT code (8 atoms): 55 s on 16 vCPUs (Intel Xeon).", "melt, quench and vibrations of the glass with PET-MAD, 6 runs (98 atoms): 900 to 1,981 s each on 4 vCPUs (AMD EPYC, Intel Xeon).", "r²SCAN relaxation of the glass in our DFT code, 6 runs (98 atoms): 135 to 507 s each on 16 vCPUs (AMD EPYC, Intel Xeon).", "levels of the glass in our DFT code, once with HSE06 and twice with dielectric-dependent PBE0, 6 runs (98 atoms): 205 to 414 s each on 16 vCPUs (AMD EPYC).", "melt and quench of the insulator on the channel with PET-MAD, 10 runs (230 atoms): 787 to 1,562 s each on 16 vCPUs (AMD EPYC, Intel Xeon).", "r²SCAN relaxation of the stack in our DFT code, 10 runs (230 atoms): 326 to 1,009 s each on 16 vCPUs (AMD EPYC, Intel Xeon)."]}